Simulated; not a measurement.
{"formula": "Ba2PtZn", "space_group": "Amm2", "property": "plasma frequency and Fermi velocity", "method": {"name": "r²SCAN", "program": "The DFT code and BoltzTraP2 26.3.1", "known_error": "In our tests on 28 metals, its plasma frequencies missed the measured ones by 13% in the median and were mostly too high, most of all in the magnets Fe and FeSn, at 1.7 and 2.6 times the measured."}, "notes": ["BoltzTraP2 interpolated the bands from 268 irreducible k-points. The sums over the Fermi surface are at 300 K, without spin–orbit coupling. The plasma frequency is Drude's, unscreened. All electrons are taken to have one mean free path λ, which isn't calculated. Correlations that make electrons heavier are left out."], "values": {"plasma_frequency_eV": 3.05, "rms_fermi_velocity_1e5_m_per_s": 4.24, "resistivity_times_mean_free_path_1e-16_ohm_m2": 23.8, "lowest_plasma_frequency_eV": 2.5, "highest_plasma_frequency_eV": 3.48, "resistivity_times_mean_free_path_along_best_axis_1e-16_ohm_m2": 20.6, "resistivity_times_mean_free_path_along_worst_axis_1e-16_ohm_m2": 33.0}, "structure": {"cell": {"a": 4.572, "b": 4.652, "c": 12.389}, "sites": [["Ba", "2a", 0, 0, 0], ["Ba", "2b", 0.5, 0, 0.2762], ["Pt", "2a", 0, 0, 0.6854], ["Zn", "2b", 0.5, 0, 0.5863]], "relaxed_in": "r²SCAN", "starting_structure": "a calculated one from the Alexandria database"}, "ground_state": {"method": "r²SCAN", "program": "dft", "energy_above_hull_meV_per_atom": 43, "magnetic_order": "none"}, "notes_on_the_results": {"notes": ["The plasma frequency is 3.48 eV along a, 3.10 along b and 2.50 along c, with a root mean square of 3.05. On their own k-mesh, these sums have 0.66 states per eV and atom at the Fermi level.", "The resistivity times λ is 20.6 × 10⁻¹⁶ Ω m² along a, 21.2 along b and 33.0 along c, with a harmonic mean of 23.8.", "The remaining notes are on the crystal's structure and ground state.", "The crystal lies 43 meV per atom above another structure of this formula, one from Alexandria in space group R3m."]}, "run_times": {"this_property": ["r²SCAN single point with band energies, 3 runs (4 atoms, 420 k-points): from 29 s (bands at 106 k-points) to 38 s (bands at 320 k-points) on 4 vCPUs (Intel Xeon), summing to 1.8 min.", "BoltzTraP2, band interpolation and Boltzmann transport, 2 runs (4 atoms, 3 bands): 3 s (268 irreducible k-points) and 4 s (106 irreducible k-points) on 4 vCPUs (AMD EPYC).", "Together these used 7.5 vCPU-minutes."]}}